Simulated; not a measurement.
{"formula": "Y4C2Bi", "space_group": "Cmcm", "property": "magnetic ground state among collinear orders", "method": {"name": "r²SCAN", "program": "dft", "known_error": "On metals with no moment on V to Ni or in an f shell in our tests, it told rightly whether a magnet has a net moment or is an antiferromagnet in 4 of 7, gave moments to 7 of 18 that have no magnetic order, and made weak magnets' moments several times too large. Its competing phases and elements may have used any of our builds. Put on one zero, their energies agreed within 0.13 meV per atom in nine of ten, but about one magnetic run in fifty ended in another state."}, "notes": ["The moments are spins alone, and a site's is that within a sphere whose radius is about 0.4 of its atom's shortest bond.", "A label such as Y2 counts that element's sites, in the structure's order.", "The values leave out spin–orbit coupling."], "caution": "Some of these results are doubtful; see the notes after them.", "structure": {"cell": {"a": 3.85, "b": 12.421, "c": 12.932}, "sites": [["Y", "4a", 0, 0, 0], ["Y", "4c", 0, 0.4162, 0.25], ["Y", "8f", 0, 0.2597, 0.6014], ["C", "8f", 0, 0.3633, 0.0582], ["Bi", "4c", 0, 0.1102, 0.25]], "relaxed_in": "r²SCAN", "starting_structure": "a calculated one from the Alexandria database"}, "values": {"magnetic_order": "antiferromagnetic", "kind_of_order_is_decided_in_this_method": true, "net_moment_μB_per_formula_unit": 0.0, "site_moments_μB": {"Y2": [0.12, -0.12], "Y3": [0.03, -0.03]}, "list_of_orders": [{"order": "the ground state's order (spins opposed in all of the Y2–Y2 pairs at 6.49 Å and none at 6.79 Å)", "energy_meV_per_magnetic_atom": -12.3}, {"order": "spins opposed in all of the Y2–Y2 pairs at 6.49 Å and half at 6.79 Å", "energy_meV_per_magnetic_atom": -8.9}, {"order": "spins opposed in all of the Y2–Y2 pairs at 6.49 Å and all at 6.79 Å", "energy_meV_per_magnetic_atom": -5.5}, {"order": "spins opposed in none of the Y2–Y2 pairs at 6.49 Å and all at 6.79 Å", "energy_meV_per_magnetic_atom": -1.0}, {"order": "parallel spins", "energy_meV_per_magnetic_atom": 0}]}, "ground_state": {"method": "r²SCAN", "program": "dft", "energy_above_hull_meV_per_atom": 4}, "notes_on_the_results": {"notes": ["By their coarse meshes of k-points, the list's energies can be several meV off.", "Spins are parallel out to 3.85 Å, and opposed in all of the Y2–Y2 pairs at 6.50 Å and in none at 6.79 Å. Each spin is spread over several atoms or lies between them. The spin density's absolute value adds up to 0.84 μB per formula unit, and the moments within atomic spheres, without their signs, to 0.17. The state that counts as parallel spins has a net moment of 1.04 μB per formula unit. DFT often gives a metal weak moments that the real one lacks, so this one's may not be real.", "This is the lowest state found from 20 collinear starts. The list's distances and energies, per magnetic atom, are from rougher runs with fewer k-points, on the structure relaxed from parallel spins. With the two compared states relaxed and with the full k-points, this state lies 13.2 meV per magnetic atom below parallel spins. Most of the moment lies outside the spheres of the atoms that count as magnetic, so these energies aren't couplings between those atoms' spins. The list leaves out the starts that lost their opposed spins, or that were compared only on other k-points, and some higher states. The atoms that count as magnetic here are 1/4 of the Y."]}}